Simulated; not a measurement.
{"formula": "Tl2TiGe3O9", "space_group": "P6_3/m", "property": "orbital make-up of the electronic states", "method": {"name": "r²SCAN, with Löwdin's projections of the states", "program": "our DFT code", "known_error": "In our tests on 61 crystals, our DFT code and VASP agreed within 0.05 eV on a centre and 1 point on a share nine times in ten, but another choice of orbitals often changes a share by 10 to 60% of itself, and typically moves a centre by 0.1 eV, or by 0.3 for an early metal's d and 0.7 for a metal's p."}, "notes": ["Our DFT code projects the states on free atoms' orbitals, made orthogonal by Löwdin's method, and our own script averages over energy, so counts and shares are approximate.", "A shell's centre is the mean energy of the middle 80% of its filled states, over all its element's atoms, and its marks are the means around their 10% and 90% points. Its count includes its share of the bonds, so a formally empty shell has one too.", "What a shell has below the lowest energy that is counted, as in the 2s bands of N, O and F, is left out, so its count can be short.", "Energies are from the valence-band top, and states are counted down to −12 eV, or −17 for Tl 6s and Ge 4s. A shell may have gaps between its marks, so its centre is a mean and needn't be a level. Weight in a distant band can pull a mark far out, and the centre too.", "The shares of the highest filled and the lowest empty state are means over any states that are degenerate with them. Those within 0.3 eV can differ, since a flatter band nearby can outweigh that state.", "The rest of the states lies in shells that aren't named, such as most elements' outer s, or in no orbital, as between the atoms. Most metals' empty p shells aren't projected on, so their neighbours' counts and shares take in part of that weight.", "These states are calculated without spin–orbit coupling, which would split Tl 6p.", "The remaining notes are on the crystal's structure and ground state.", "In a wide-gap oxide of Ti, V, Nb, Ta, Mo or W, the gap in r²SCAN is typically 0 to 15% below the measured edge of absorption, by our tests."], "structure": {"cell": {"a": 6.991, "c": 10.364}, "sites": [["Tl", "4f", "1/3", "2/3", 0.0553], ["Ti", "2b", 0, 0, 0], ["Ge", "6h", 0.3669, 0.1221, 0.25], ["O", "6h", 0.476, 0.4108, 0.25], ["O", "12i", 0.0027, 0.7716, 0.6078]], "relaxed_in": "r²SCAN", "starting_structure": "a measured one from the Crystallography Open Database"}, "values": {"filled_shells": {"Tl 6s": {"electrons_per_atom": 1.9, "centre_eV": -2.68, "lower_mark_eV": -4.8, "upper_mark_eV": -0.3}, "Tl 6p": {"electrons_per_atom": 0.5, "centre_eV": -2.69, "lower_mark_eV": -4.7, "upper_mark_eV": -1.0}, "Ti 3d": {"electrons_per_atom": 1.9, "centre_eV": -3.35, "lower_mark_eV": -5.5, "upper_mark_eV": -1.3}, "Ge 4s": {"electrons_per_atom": 0.5, "centre_eV": -7.61, "lower_mark_eV": -8.3, "upper_mark_eV": -5.2}, "Ge 4p": {"electrons_per_atom": 1.0, "centre_eV": -4.53, "lower_mark_eV": -6.4, "upper_mark_eV": -2.4}, "O 2p": {"electrons_per_atom": 5.0, "centre_eV": -2.63, "lower_mark_eV": -5.9, "upper_mark_eV": -0.8}}, "shares_within_0.3_eV_of_the_valence_band_top_percent": {"O 2p": 71, "Tl 6s": 25, "Tl 6p": 1, "Ti 3d": 1, "the rest": 2}, "shares_within_0.3_eV_of_the_conduction_band_bottom_percent": {"Ti 3d": 62, "Tl 6p": 14, "O 2p": 8, "Ge 4s": 6, "Ge 4p": 3, "the rest": 6}, "shares_of_the_highest_filled_state_percent": {"O 2p": 72, "Tl 6s": 26, "the rest": 1}, "shares_of_the_lowest_empty_state_percent": {"Ti 3d": 49, "Tl 6p": 24, "Ge 4s": 8, "O 2p": 5, "Ge 4p": 3, "the rest": 11}}, "ground_state": {"method": "r²SCAN", "program": "our DFT code", "energy_above_hull_meV_per_atom": 2, "magnetic_order": "none"}, "run_times": {"this_property": ["Our DFT code, r²SCAN single point with density of states (30 atoms, 48 k-points, 486-point k-mesh for the density of states): 33 s on 16 vCPUs (AMD EPYC)."]}}